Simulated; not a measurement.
{"series": "Splitting the dimer of B(NEt2)Z2, in the gas", "what_changes": "the ligand Z", "about": "These values are gathered from the members' own records, and the series may have further members that aren't given here. A pair of members is compared in the methods that have both. The methods disagree on it if two put it in opposite orders, each by more than any stated margin, and it's otherwise too close to tell if one is within that margin. Signs are counted likewise. A percentage is null where the mean size is within the margin. Agreement between methods doesn't show that they're right.", "quantities": [{"quantity": "the reaction's enthalpy at 298 K, in kJ/mol", "methods_and_checks": ["Single points, in Gaussian bases, on PBE0-D3(BJ) structures, with shared vibrational and spin–orbit terms. CCSD(T) is in a triple-zeta basis, with MP2's correction to quadruple zeta. A member may never have been made. The check that follows covers only the members that are marked as within it. On 20 measured enthalpies of splitting dimers (halides of Li, Na, K, Al, Ga, In, Sn and Fe, and Al2Me6), ωB97M-V is off by a mean of 5 kJ/mol (3.1%), and passes the marks that were set beforehand."], "members": [{"member": "BH2(NEt2) (Z = H)", "note": "The dimer is bridged by 2 NEt2.", "ωB97M-V": 88.1, "PBE0-D3(BJ)": 92.4, "r²SCAN-D4": 82.4, "ωB97M(2)": 87.6, "CCSD(T)": 87.8}, {"member": "BMe2(NEt2) (Z = Me)", "note": "The dimer is bridged by 2 NEt2.", "ωB97M-V": 22.2, "PBE0-D3(BJ)": 14.8, "r²SCAN-D4": 5.1, "ωB97M(2)": 22.1, "CCSD(T)": 26.6}, {"member": "BCl2(NEt2) (Z = Cl)", "note": "The dimer is bridged by 2 NEt2.", "ωB97M-V": 46.2, "PBE0-D3(BJ)": 37.6, "r²SCAN-D4": 23.4, "ωB97M(2)": 46.8, "CCSD(T)": 48.4}], "agreement": {"margin": 4.0, "all methods": {"on_each_member's_sign": {"agree": 3, "disagree": 0}, "on_each_pair's_order": {"agree": 3, "disagree": 0}}, "PBE0-D3(BJ) against ωB97M-V": {"on_each_member's_sign": {"agree": 3, "disagree": 0}, "on_each_pair's_order": {"agree": 3, "disagree": 0}, "mean_difference": -3.9, "mean_absolute_difference_as_percent_of_the_mean_size": 13.0, "mean_absolute_difference_in_changes_between_members_as_percent_of_their_mean_size": 19.6}, "r²SCAN-D4 against ωB97M-V": {"on_each_member's_sign": {"agree": 3, "disagree": 0}, "on_each_pair's_order": {"agree": 3, "disagree": 0}, "mean_difference": -15.2, "mean_absolute_difference_as_percent_of_the_mean_size": 29.1, "mean_absolute_difference_in_changes_between_members_as_percent_of_their_mean_size": 25.9}, "ωB97M(2) against ωB97M-V": {"on_each_member's_sign": {"agree": 3, "disagree": 0}, "on_each_pair's_order": {"agree": 3, "disagree": 0}, "mean_difference": 0.0, "mean_absolute_difference_as_percent_of_the_mean_size": 0.8, "mean_absolute_difference_in_changes_between_members_as_percent_of_their_mean_size": 1.7}, "CCSD(T) against ωB97M-V": {"on_each_member's_sign": {"agree": 3, "disagree": 0}, "on_each_pair's_order": {"agree": 3, "disagree": 0}, "mean_difference": 2.1, "mean_absolute_difference_as_percent_of_the_mean_size": 4.4, "mean_absolute_difference_in_changes_between_members_as_percent_of_their_mean_size": 7.1}}}]}